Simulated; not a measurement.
{"formula": "CrFeRuGa", "space_group": "Imm2", "property": "magnetic ground state among collinear orders", "method": {"name": "r²SCAN", "program": "dft", "known_error": "On metals of V to Ni other than oxides and halides in our tests, it told rightly whether a magnet has a net moment or is an antiferromagnet in 82 of 96, made strong magnets' net moments 14% too large on average, and gave moments to 13 of 22 that have no magnetic order. Its competing phases and elements may have used any of our builds. Put on one zero, their energies agreed within 0.13 meV per atom in nine of ten, but about one magnetic run in fifty ended in another state."}, "notes": ["The moments are spins alone, and a site's is that within a sphere whose radius is about 0.4 of its atom's shortest bond.", "Moments that are too large can reverse the polarisation's sign, as they do in iron.", "r²SCAN puts the magnetic metals Cr, Fe and Co too low in energy beside many of their compounds, so one that has been made can seem unstable, most of all where that element is among its competing phases.", "In our tests r²SCAN made most magnetic metals' net moments too large, a few by over half. A weak moment can be several times too large, and even a large one may not be real."], "caution": "Some of these results are doubtful; see the notes after them.", "values": {"magnetic_order": "ferrimagnetic", "kind_of_order_is_decided_in_this_method": true, "net_moment_μB_per_formula_unit": 0.49, "magnetisation_T": 0.11, "site_moments_μB": {"Cr": -2.85, "Fe": 2.86, "Ru": 0.73}, "spin_polarisation_at_fermi_level_percent": -47, "list_of_orders": [{"order": "the ground state's order (spins opposed in all of the Cr–Fe pairs at 2.59 Å and all at 2.79 Å)", "energy_meV_per_magnetic_atom": -260}, {"order": "spins opposed in all of the Cr–Fe pairs at 2.59 Å and half at 2.79 Å, with much smaller moments on Ru", "energy_meV_per_magnetic_atom": -209}, {"order": "spins opposed in all of the Cr–Fe pairs at 2.59 Å and none at 2.79 Å", "energy_meV_per_magnetic_atom": -187}, {"order": "spins opposed in half of the Cr–Fe pairs at 2.59 Å and all at 2.79 Å, with much smaller moments on Ru", "energy_meV_per_magnetic_atom": -119}, {"order": "parallel spins (1.6 μB on Cr)", "energy_meV_per_magnetic_atom": 0}]}, "structure": {"cell": {"a": 3.518, "b": 3.888, "c": 7.796}, "sites": [["Cr", "2a", 0, 0, 0], ["Fe", "2b", 0, 0.5, 0.2568], ["Ru", "2b", 0, 0.5, 0.7544], ["Ga", "2a", 0, 0, 0.5078]], "relaxed_in": "r²SCAN", "starting_structure": "a calculated one from the Open Quantum Materials Database"}, "ground_state": {"method": "r²SCAN", "program": "dft", "energy_above_hull_meV_per_atom": 112}, "notes_on_the_results": {"notes": ["By their coarse meshes of k-points, the list's energies can be several meV off.", "The polarisation is averaged over about 0.1 eV, and is negative since it favours the minority spin.", "The crystal's relaxation began in space group F-43m with 4 atoms in the primitive cell, and didn't keep that symmetry.", "Spins are opposed in all of the Cr–Fe pairs at 2.59 Å and in all at 2.79 Å.", "This is the lowest state found from 33 collinear starts. The list's distances and energies, per Cr or Fe atom, are from rougher runs with fewer k-points, on one structure close to the final one. With the two compared states relaxed and with the full k-points, this state lies 210 meV per Cr or Fe atom below parallel spins. The list leaves out further states.", "The ground state leaves out spin–orbit coupling, which is strong on Ru, and can change or remove the moments, and with them the order and any gap."]}}